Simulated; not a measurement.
{"fragment": "Ru(dmbd)", "formula": "RuC6H10", "abbreviations": {"dmbd": "2,3-dimethylbutadiene, C6H10"}, "face": "RuAl(110)", "about": "Part of a network of reactions for the thermal atomic layer deposition of RuAl on itself. The slab was cut from the crystal at rev-vdW-DF2's lattice (a = 2.993 Å), and is 6.3 Å thick, with its lowest 50% of atoms held and Al and Ru outermost. In rev-vdW-DF2 its surface energy is 42% above that of the lowest face that was tried, (100), at chemical potentials midway between those of the film's equilibria with its two neighbouring solids. In rev-vdW-DF2's tests of this slab with Cl, CO and an adatom, a finer k-mesh than the energies' moved an energy of adsorption by up to 0.007 eV (0.4%), a wider cell (where the site was the same) by 0.01 eV (0.6%), and more held layers by 0.05 eV (2.7%), where the percentages are of those energies' mean size. The clean slab has no moment in rev-vdW-DF2, but r²SCAN+rVV10 has a magnetic state that is 1 meV an atom lower, which isn't used.", "method": "Plane-wave PAW DFT. rev-vdW-DF2 made the structures and vibrations, from starts that learned potentials proposed, and r²SCAN+rVV10, optB88-vdW and RPBE are single points on those structures. optB88-vdW is close kin to rev-vdW-DF2, so their agreement shows little, and RPBE has no dispersion, so it binds large fragments too weakly. A star marks what is adsorbed. Each fragment is alone in its cell on a clean face, where a film that grows is crowded and rough. Energies are electronic, with no zero-point energy unless they say so. The slab is Al32Ru32, with its lowest 32 atoms held, in a cell of 1.01 nm² by 25 Å, with a dipole correction. Its k-mesh is 2×2 shifted for structures and 3×3 for energies, which are extrapolated from a Gaussian smearing of 0.2 eV. Each energy had a search for lower electronic states. rev-vdW-DF2's also tested for a magnet, and the other methods have spin only where it found one. Free molecules and solids were relaxed in rev-vdW-DF2 too, in cells and meshes of their own, and each method has one cutoff for them and the slab. Atoms count as bonded within 1.22 times the sum of their covalent radii plus 0.1 Å, and hollows of different stacking aren't told apart. Wavenumbers are with the slab held still, so by the reduced mass the stretch of a bond to one of its atoms is too low, by up to about half where that atom is much the lighter.", "search": "The learned potential PET-MAD relaxed 112 starts, which were made by docking it at random sites. It then tried 96 changes to the lowest. Another learned potential relaxed 144 more starts. DFT relaxed 5 of the proposed structures.", "known_errors": ["Against 9 binding energies of H, O and small molecules on Ru, Rh and Ir, derived from measurements, the mean absolute error was 0.33 eV (29% of the mean size) in rev-vdW-DF2, 0.49 (43%) in r²SCAN+rVV10, 0.33 (29%) in optB88-vdW and 0.29 (25%) in RPBE. In rev-vdW-DF2, all of them were too strong. RPBE's error is mostly that of NH₃ and two alkanes, which it binds too weakly or not at all. In rev-vdW-DF2, 7 differences between them of over 0.2 eV (0.61 on average) were 25% off, and 100% had the right sign. So rev-vdW-DF2 missed our pass mark (0.2 eV and 25%, with differences under 50% off and 85% right in sign). Trends between faces are barely tested. No measured case had a halogen, a precursor or a large ligand, or was on Mo or a compound.", "In all 26 whole reactions that were checked against tabulated enthalpies (of metal halides, carbonyls and RuO₄), all four methods put the way from the gaseous precursor to the film too far uphill, by a mean 1.6 to 1.9 eV a molecule (47% to 57% of the mean size). Their spread doesn't show this error, and how it's shared among the steps is unknown.", "A random 75 early fragments were searched again, about three times as hard and from another seed. In rev-vdW-DF2 that found a state over 0.1 eV lower (3% of a mean formation energy) in 6 of them, by at most 0.8 eV. The larger ones among them had had about 50 to 65 starts on PET-MAD, where later ones have 112."], "first_starts_that_became_something_else_on_PET-MAD": {"Ru(CH3C(CH)C(CH2)CH3)* + H*": 5, "Ru(CH3C(CH2)C(CH2)CH2)* + H*": 2, "Ru(CH3C(CH)C(CH)CH3)* + 2 H*": 1, "RuH(CH3CCCH3)(CH)* + CH* + H*": 1, "others": 3}, "formation_energy_eV": {"reaction": "Ru(solid) + 6 CH4(g) → Ru(dmbd)* + 7 H2(g)", "rev-vdW-DF2": 4.9, "r²SCAN+rVV10": 5.41, "optB88-vdW": 4.8, "RPBE": 6.56, "range": "1.76 eV, 32% of their mean size (0.61 eV without RPBE)", "signs": "agree"}, "in_rev-vdW-DF2": {"bonded": "Ru to 2 Al and 2 Ru", "bonds_to_the_slab_Å": {"Ru1–Ru(s)": [2.33, 2.47], "Ru1–Al(s)": [2.67, 2.69]}, "own_bonds_Å": {"Ru1–C2": 2.3, "Ru1–C5": 2.25, "C2–C5": 1.42, "C5–C6": 1.51, "Ru1–C10": 2.2, "C5–C10": 1.45, "Ru1–C11": 2.2, "C10–C11": 1.43, "C10–C14": 1.51}, "bader_charge_e": -0.43, "bader_charges_e": {"Ru1": -0.23, "C2": -0.15, "C5": -0.07, "C6": 0.03, "C10": -0.08, "C11": -0.15, "C14": 0.03}, "work_function_eV": {"clean": 4.91, "with_it": 4.21}, "d_band_centre_of_the_bonded_atoms_when_clean_eV": -0.83, "largest_move_of_a_slab_atom_Å": 0.16, "wavenumbers_cm-1": "26 37 55 101 113 150 161 167 171 217 277 315 347 413 434 461 475 557 691 710 720 843 881 886 962 978 984 1005 1010 1171 1266 1329 1360 1364 1379 1415 1423 1442 1447 1463 1468 2923 2925 2988 2992 3016 3027 3029 3047 3104 3125", "poses_and_their_eV_above_it_on_the_structures_mesh": [["Ru to 2 Al and 2 Ru", 0.0], ["Ru to 2 Al and 2 Ru; C to 1 Ru", 0.33]], "structure_Å": "Ru1 0.00 0.00 1.69; C2 -1.21 -1.17 3.25; H3 -2.18 -1.62 3.03; H4 -0.44 -1.88 3.58; C5 -1.17 0.20 3.59; C6 -2.46 0.97 3.73; H7 -2.69 1.11 4.80; H8 -3.29 0.42 3.28; H9 -2.42 1.97 3.27; C10 0.11 0.85 3.72; C11 1.28 0.07 3.48; H12 2.24 0.59 3.42; H13 1.35 -0.97 3.80; C14 0.22 2.33 3.98; H15 0.14 2.52 5.07; H16 1.20 2.70 3.65; H17 -0.56 2.92 3.48; Al(s) 1.69 -1.36 0.10; Al(s) -1.82 1.09 0.07; Ru(s) 0.89 1.23 -0.08; Ru(s) -0.98 -1.45 -0.05"}, "run_times": ["a search for a fragment's poses with the learned potential PET-MAD (81 atoms): 609 s on 16 vCPUs (AMD EPYC).", "relaxations with a learned potential, and not DFT (81 atoms): 19 s on one shared H100.", "rev-vdW-DF2 relaxation of a slab, 6 runs (64 to 81 atoms): 22 to 620 s each on 16 vCPUs (AMD EPYC, Intel Xeon).", "rev-vdW-DF2 single point on a slab, with a search for lower electronic states, 3 runs (64 to 81 atoms): 15 to 615 s each on 16 vCPUs (AMD EPYC, Intel Xeon).", "r²SCAN+rVV10 single point on a slab, with a search for lower electronic states, 2 runs (64 to 81 atoms): 106 to 202 s each on 16 vCPUs (AMD EPYC, Intel Xeon).", "optB88-vdW single point on a slab, with a search for lower electronic states, 2 runs (64 to 81 atoms): 29 to 114 s each on 16 vCPUs (AMD EPYC, Intel Xeon).", "RPBE single point on a slab, with a search for lower electronic states, 2 runs (64 to 81 atoms): 24 to 39 s each on 16 vCPUs (AMD EPYC).", "rev-vdW-DF2 force constants of an adsorbate by finite differences in the DFT code, 3 runs (81 atoms): 342 to 2,032 s each on 16 vCPUs (AMD EPYC, Intel Xeon)."]}